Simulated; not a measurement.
{"formula": "La6FeAl2", "space_group": "P-62m", "property": "magnetocrystalline anisotropy and orbital moments", "method": {"name": "r²SCAN with spin–orbit coupling, in the projected form, by second variation, summed by tetrahedra", "program": "dft", "known_error": "On 20 ferromagnetic metals in our tests, given their measured structures and orders, it had the measured easy direction for 16 and the anisotropy constant within a factor of two for 10, but another order can reverse its sign. r²SCAN has no unique form for spins that can tilt. On 60 random magnets with small cells, in the DFT code but with smearing, older PAW data and coarser k-meshes, the spin–orbit part in its multicollinear form, which we trust less, differed from the projected form's by a median of 21%, and had the other sign for 6. In the projected form, second variation came within 10% of self-consistent runs for 56 of the 58 of those that had both."}, "notes": ["The anisotropy is for 0 K, and includes the dipolar energy. We haven't tested the orbital moments against measurements.", "An element's sites are numbered as they come in the structure.", "The remaining notes are on the crystal's structure and ground state.", "r²SCAN puts the magnetic metals Cr, Fe and Co too low in energy beside many of their compounds, so one that has been made can seem unstable, most of all where that element is among its competing phases.", "r²SCAN can give a metal moments that are too large, or that the real one lacks, and can choose the wrong order."], "caution": "The crystal's structure or ground state is in some doubt; see the notes after the results.", "values": {"anisotropy_constant_MJ_per_m3": 0.039, "anisotropy_energy_meV_per_magnetic_atom": 0.068, "easy_axis": "[120]", "hard_axis": "c", "direction_is_clear_of_the_k_point_error": true, "orbital_moments_μB": {"spins along [120]": {"La1": -0.009, "Fe": 0.041}, "spins along a": {"La1": -0.007, "Fe": 0.039}}}, "structure": {"cell": {"a": 8.27, "c": 4.639}, "sites": [["La", "3f", 0.419, 0, 0], ["La", "3g", 0.7674, 0, 0.5], ["Fe", "1a", 0, 0, 0], ["Al", "2d", "1/3", "2/3", 0.5]], "relaxed_in": "r²SCAN", "starting_structure": "a calculated one from the Alexandria database"}, "ground_state": {"method": "r²SCAN", "program": "dft", "energy_above_hull_meV_per_atom": 94, "magnetic_order": "antiferromagnetic"}, "notes_on_the_results": {"notes": ["In the calculated order, spins are opposed in all of the Fe–Fe pairs at 4.64 Å. The real crystal's pattern can be another.", "Spin–orbit coupling is added to the collinear state by second variation. In r²SCAN the spin moments within atomic spheres are La1 ±0.18 and ±0.11; Fe ±2.67 μB.", "The easiest direction is [120]. Spins along a cost 0.068 meV per magnetic atom more, and along c, the hardest, 0.143. The barrier between the first two is K = 0.0394 MJ/m³, to within about 0.0062 from the k-points and how they are summed. The order has less symmetry than the crystal, and this is for the domain whose spins are reversed by the shortest step along [110] and kept by that along a.", "In meV per magnetic atom, the energy along a less that along [120] is made of +0.061 from spin–orbit coupling in second variation with smearing, +0.008 from removing the smearing and −0.001 from the dipolar fields between the atoms (without a sample's shape). Half the change in each element's spin–orbit energy is La +0.032, Fe +0.040, Al −0.002. That splits what two elements cause together equally between them, and would add up to the first part if second order were exact.", "Orbital moments are means over a site's atoms, projected on orthogonalised (Löwdin) atomic orbitals, in second variation, and positive where parallel to the atom's spin.", "The dipolar part is summed over the spin density of the run without spin–orbit coupling. It leaves out each atom's field on itself, taking an atom to be all the points that lie nearest to it. With touching spheres as the atoms, it would be −0.002 meV per magnetic atom, in place of −0.001.", "In its projected form, r²SCAN sees the spin density only along the direction that is being tested, so a tilt of the spins away from that direction has no exchange field.", "The finest k-mesh has 600 points. The directions' energies are summed on it by tetrahedra, which have no smearing but converge more slowly with the k-mesh. The density, the spin and orbital moments and the elements' shares have a Gaussian smearing of 0.1 eV. The PAW data and the cutoff, of 561 eV, are the defaults of the DFT code.", "The remaining notes are on the crystal's structure and ground state.", "The crystal's relaxation moved far from the starting structure.", "In its magnetic order, a distortion shifts atoms by up to 0.03 Å, which is averaged out in the structure that is given."]}, "run_times": {"this_property": ["r²SCAN single point (18 atoms, 75 k-points, spin-polarised): 3.9 min on 8 vCPUs (Intel Xeon).", "NumPy and SciPy, dipolar sum over the spin density: 25 s on 8 vCPUs (Intel Xeon).", "r²SCAN single point with force-theorem magnetic anisotropy, continued from the converged state (18 atoms, 75 k-points, 600-point k-mesh for the non-self-consistent bands, spin-polarised): 22 min on 8 vCPUs (Intel Xeon).", "Together these used 3.6 vCPU-hours."]}}